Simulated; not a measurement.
{"formula": "Zr2AuGa2", "space_group": "C2/m", "property": "orbital make-up of the electronic states", "method": {"name": "r²SCAN, with Löwdin's projections of the states", "program": "our DFT code", "known_error": "In our tests on 61 crystals, our DFT code and VASP agreed within 0.05 eV on a centre and 1 point on a share nine times in ten, but another choice of orbitals often changes a share by 10 to 60% of itself, and typically moves a centre by 0.1 eV, or by 0.3 for an early metal's d and 0.7 for a metal's p."}, "notes": ["Our DFT code projects the states on free atoms' orbitals, made orthogonal by Löwdin's method, and our own script averages over energy, so counts and shares are approximate.", "A shell's centre is the mean energy of the middle 80% of its filled states, over all its element's atoms, and its marks are the means around their 10% and 90% points. Its count includes its share of the bonds, so a formally empty shell has one too.", "Energies are from the Fermi level, and states are counted down to −12 eV, or −17 for Zr 4d, Ga 4s and Ga 4p. A shell may have gaps between its marks, so its centre is a mean and needn't be a level. Weight in a distant band can pull a mark far out, and the centre too.", "Densities of states are of both spins, and are converged to about 5%, except beside narrow peaks and in dips. Those at the Fermi level are averaged over about 0.1 eV, so beside a steep edge they take in its tail.", "The rest of the states lies in shells that aren't named, such as most elements' outer s, or in no orbital, as between the atoms. Most metals' empty p shells aren't projected on, so their neighbours' counts and shares take in part of that weight.", "These states are calculated without spin–orbit coupling, which would split Au 5d."], "values": {"filled_shells": {"Zr 4d": {"electrons_per_atom": 3.0, "centre_eV": -1.79, "lower_mark_eV": -5.9, "upper_mark_eV": -0.3}, "Au 5d": {"electrons_per_atom": 9.4, "centre_eV": -5.48, "lower_mark_eV": -6.6, "upper_mark_eV": -4.1}, "Ga 4s": {"electrons_per_atom": 1.1, "centre_eV": -6.91, "lower_mark_eV": -9.2, "upper_mark_eV": -2.7}, "Ga 4p": {"electrons_per_atom": 2.5, "centre_eV": -2.82, "lower_mark_eV": -6.8, "upper_mark_eV": -0.8}}, "states_at_the_fermi_level_per_eV_per_atom": 0.35, "mean_states_per_eV_per_atom_in_ranges_from_the_fermi_level": {"−1.5 to 0 eV": 0.73, "−0.3 to 0 eV": 0.47, "0 to 0.3 eV": 0.38, "0 to 1.5 eV": 0.45}, "shares_at_the_fermi_level_percent": {"Zr 4d": 70, "Ga 4p": 18, "Au 5d": 5, "Ga 4s": 1, "the rest": 5}, "states_at_the_fermi_level_per_eV_per_atom_of_its_element": {"Zr 4d": 0.62, "Au 5d": 0.089, "Ga 4s": 0.009, "Ga 4p": 0.16}}, "structure": {"cell": {"a": 10.309, "b": 4.139, "c": 9.805, "beta": 116.57}, "sites": [["Zr", "4i", 0.0059, 0, 0.1846], ["Zr", "4i", 0.1819, 0, 0.5977], ["Au", "4i", 0.2843, 0, 0.16], ["Ga", "4i", 0.3664, 0, 0.9377], ["Ga", "4i", 0.4634, 0, 0.6093]], "relaxed_in": "r²SCAN", "starting_structure": "a calculated one from the Alexandria database"}, "ground_state": {"method": "r²SCAN", "program": "our DFT code", "energy_above_hull_meV_per_atom": 24, "magnetic_order": "none"}, "notes_on_the_results": {"notes": ["Within 1.5 eV of the Fermi level the density of states, per eV and atom and averaged over about 0.1 eV, is highest (0.95) at −1.00 eV. It stays above half of that from −2.28 to −0.18 eV, which reaches beyond those 1.5 eV. Within 1.5 eV of the Fermi level it is lowest (0.27) at +1.20 eV.", "The remaining notes are on the crystal's structure and ground state.", "Another structure of this formula, one from Alexandria in space group P4/mbm, lies 19 meV per atom below the crystal."]}, "run_times": {"this_property": ["Our DFT code, r²SCAN single point with density of states (10 atoms, 10×10×10 k-mesh, 18×18×18 k-mesh for the density of states): 76 s on 16 vCPUs (AMD EPYC)."]}}